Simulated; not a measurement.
{"material": "amorphous SiO₂/largely crystalline HfO₂ with an oxide layer of 50% Ta and 50% V", "family": "dipole layers between amorphous silica and largely crystalline hafnia", "design": {"dopant": "Ta", "codopant": "V", "share": 50}, "added_cations_1e14_per_cm2": {"Ta": 3.63, "V": 3.63}, "method": "Learned potentials made this structure. NEP89 quenched the two films, and PET-MAD relaxed them, and then, with every mass set to 25 u, melted the middle of the stack at 5000 K, held it at 3200 K for 4.5 ps, cooled it to 1400 K in 9 ps and then to 100 K, and relaxed it. r²SCAN at 500 eV (PAW, Γ point, dipole correction) then relaxed it for up to 12 steps, towards 0.12 eV/Å. Atoms tagged 0 stayed where the potentials put them, and those tagged 2 moved as one body. The undoped stacks' and crystalline oxides' values were calculated beforehand in the DFT code, with the same PAW files. A threshold shift is the vacuum step of a blank, which is the same stack with a layer of HfO₂, less this stack's.", "check_against_measurements": "This method missed its check: for six elements, differences between mean shifts were 0.32 V off, where 0.25 was allowed and predicting no change gives 0.44. That supports a large change's direction, and not its size. The other quantities are unchecked. No measured shift was compared for V.", "limits": "There is no silicon channel, gate metal or fixed charge, and the layer was put at the interface by hand. The potentials have no explicit long-range electrostatics. PET-MAD's energies favour large dipoles more than r²SCAN's do, so it probably exaggerates differences between layers. The slab's free faces can set its gap. The melt's height is fixed by an assumed volume for each oxide, which the added thickness mostly repeats.", "note": "This is one small glass. Its step scatters from glass to glass by 0.6 to 1.2 V, depending on the layer, so only the mean of many is a prediction. A state's shares are as the DFT code divides it among the atoms, and another division would give other shares.", "zero_of_the_shifts": "The blank only adds HfO₂ to HfO₂, which should shift nothing, yet its vacuum step lies 0.26 ± 0.05 V from that of the stack with no layer, for an unknown cause. So the zero of these shifts is unsure by about that much, and those from the blank were mostly more negative than the measured ones.", "threshold_shift_of_all_cells_V": {"mean": -0.324, "standard_error": 0.056, "cells": 124, "mean_from_the_stack_with_no_layer": -0.07}, "r2SCAN": {"vacuum_step_hafnia_less_silica_eV": -1.425, "slab_gap_eV": 2.589, "highest_filled_state_shares": {"Si": 0.0, "O": 0.95, "Hf": 0.03, "V": 0.01, "Ta": 0.01}, "lowest_empty_state_shares": {"Si": 0.0, "O": 0.26, "Hf": 0.03, "V": 0.67, "Ta": 0.04}, "threshold_shift_V": -0.441, "largest_force_left_eV_per_angstrom": 0.088, "dopants": {"Ta": {"effective_coordination_number": 5.26, "oxygen_bond_angstrom": 1.96, "share_of_its_oxygens_on_Si": 0.14, "share_of_its_oxygens_on_Hf": 0.71}, "V": {"effective_coordination_number": 3.72, "oxygen_bond_angstrom": 1.704, "share_of_its_oxygens_on_Si": 0.27, "share_of_its_oxygens_on_Hf": 0.33}}, "Si_O_Si_bridges": 43, "oxygens_on_one_Si": 10, "O_O_bonds": 0}, "structure_from_the_learned_potentials": {"cell_angstrom": [10.5, 10.5, 30.0], "elements": "Si O O O O Si O Si O O O O O O O O Si O O O O Si Si O Si Si Si Si O O O O O O O O O Si O O O Si Si O O O Si O Si Si Si Si O O Si O O O O O O O Si Si O O Si Si O Si O O O O O O O Hf O O O O O O Hf Hf Hf Hf Hf Hf Hf O O Hf Hf Hf Hf Hf Hf Hf Hf Hf Hf O O O O O Hf O O O Hf O O Hf O O O O O O O O O O O O O Hf O O Hf O O O O O Hf O O O O O V O Ta V O O O O O Ta O O O Ta V O O O V O O O O O O Ta O O", "tags": "0000011001100101111111111000100010000001101111100111010010010100111111102211121211121211122221211111122122122111212211122212221222112222111221121111111111111111111111111111", "positions_angstrom": [[9.438, 1.567, 7.404], [3.667, 6.087, 7.563], [10.252, 8.343, 5.783], [7.912, 2.169, 7.557], [0.241, 3.894, 8.685], [1.129, 7.097, 11.33], [5.966, 2.493, 13.284], [0.986, 3.529, 7.312], [6.335, 0.138, 7.318], [5.734, 7.122, 17.277], [6.092, 9.382, 9.736], [3.45, 8.221, 9.086], [4.907, 9.695, 5.426], [1.422, 2.188, 10.741], [9.073, 8.654, 8.283], [1.524, 4.116, 12.707], [0.471, 5.037, 13.507], [6.736, 0.712, 11.49], [1.296, 5.884, 10.231], [3.333, 2.284, 12.493], [2.53, 7.882, 11.595], [6.318, 7.93, 10.41], [7.212, 1.905, 12.446], [0.653, 6.507, 12.792], [10.455, 5.141, 9.653], [6.342, 1.71, 7.673], [2.511, 9.424, 8.496], [1.383, 8.343, 5.987], [0.095, 7.979, 15.319], [2.467, 2.821, 7.434], [5.47, 8.047, 7.367], [5.261, 2.635, 6.857], [7.741, 3.18, 11.614], [9.355, 0.16, 6.623], [1.267, 4.969, 6.637], [10.402, 2.577, 6.548], [9.43, 6.233, 9.023], [3.481, 10.419, 5.838], [10.253, 1.352, 8.798], [1.714, 10.297, 9.596], [5.543, 6.758, 9.55], [2.72, 5.62, 6.317], [4.42, 2.238, 13.693], [9.676, 4.607, 10.939], [5.741, 1.521, 9.238], [5.739, 7.832, 11.939], [1.75, 2.565, 12.298], [7.583, 8.795, 6.038], [6.082, 9.27, 6.503], [5.654, 0.316, 10.363], [9.876, 9.422, 15.235], [9.252, 7.731, 9.592], [2.229, 6.995, 5.553], [10.09, 0.416, 11.247], [9.071, 9.065, 6.694], [2.196, 9.582, 5.268], [0.635, 1.807, 13.224], [1.453, 8.596, 7.593], [3.56, 4.339, 5.65], [7.907, 7.749, 10.462], [3.37, 10.364, 7.478], [10.485, 8.042, 10.625], [4.518, 7.212, 8.376], [3.714, 2.834, 6.337], [8.504, 1.374, 13.253], [9.441, 4.475, 13.437], [9.955, 0.743, 12.849], [8.559, 4.476, 12.063], [4.822, 5.313, 12.587], [0.623, 0.922, 10.092], [4.288, 10.382, 11.18], [3.457, 1.497, 5.407], [0.233, 9.777, 22.706], [3.738, 2.003, 22.914], [1.392, 6.284, 17.588], [5.683, 9.632, 16.375], [5.5, 5.675, 20.806], [7.236, 0.531, 24.294], [3.612, 6.36, 15.551], [7.232, 9.776, 22.707], [3.551, 0.734, 19.323], [3.768, 5.972, 18.99], [9.262, 5.449, 17.2], [5.484, 6.938, 24.725], [7.098, 4.303, 20.582], [3.736, 0.529, 24.293], [1.552, 10.488, 17.596], [7.213, 9.863, 20.573], [1.716, 7.055, 15.847], [1.984, 8.368, 23.19], [8.985, 3.121, 23.21], [8.983, 4.495, 24.679], [1.986, 1.681, 24.73], [5.486, 7.105, 19.377], [5.485, 8.368, 23.19], [0.063, 9.824, 20.504], [3.896, 9.801, 20.626], [9.18, 1.962, 18.847], [3.91, 2.985, 16.806], [3.708, 4.573, 20.509], [2.116, 7.257, 19.251], [7.234, 5.787, 24.304], [3.734, 5.788, 24.304], [5.524, 8.483, 21.061], [8.984, 6.936, 24.725], [5.483, 9.742, 24.657], [9.658, 2.663, 16.795], [1.982, 4.495, 24.679], [5.486, 3.119, 23.211], [3.824, 8.418, 19.16], [5.409, 3.185, 21.038], [1.97, 5.926, 20.734], [0.234, 5.787, 24.303], [5.368, 1.823, 17.41], [3.732, 4.527, 22.725], [0.235, 0.531, 24.293], [9.016, 8.671, 21.033], [8.57, 0.363, 17.776], [0.914, 8.924, 18.787], [0.233, 4.529, 22.723], [5.484, 4.496, 24.678], [7.235, 4.529, 22.724], [2.615, 8.851, 16.503], [0.235, 2.006, 22.914], [8.987, 9.74, 24.658], [1.983, 6.937, 24.723], [5.533, 0.583, 20.984], [3.735, 7.251, 22.908], [0.234, 7.25, 22.906], [8.985, 8.366, 23.19], [7.237, 2.732, 19.263], [9.019, 3.659, 21.052], [1.986, 3.12, 23.21], [8.986, 1.68, 24.732], [7.234, 7.25, 22.907], [7.236, 2.005, 22.915], [8.894, 8.007, 17.653], [8.865, 0.65, 20.457], [0.389, 4.598, 20.656], [5.487, 1.68, 24.732], [1.986, 9.742, 24.658], [10.112, 6.35, 19.649], [7.412, 5.798, 19.187], [3.73, 9.776, 22.705], [3.321, 9.312, 12.31], [8.293, 9.383, 15.625], [4.053, 9.936, 15.568], [5.211, 6.083, 16.048], [3.944, 3.212, 14.849], [7.082, 8.431, 19.066], [5.311, 4.555, 16.692], [7.502, 5.692, 12.23], [2.088, 10.227, 12.612], [5.315, 1.762, 19.304], [10.495, 3.709, 18.883], [4.075, 3.327, 18.942], [1.971, 8.86, 21.044], [0.24, 4.093, 16.949], [6.002, 6.307, 12.882], [1.933, 3.372, 17.02], [0.796, 5.17, 15.125], [6.223, 6.436, 14.631], [8.882, 6.523, 18.447], [0.24, 10.423, 16.208], [6.383, 0.125, 18.81], [3.088, 0.863, 16.505], [1.981, 3.41, 21.068], [10.052, 9.891, 13.698], [3.79, 8.791, 13.983], [7.423, 9.491, 17.366], [0.506, 0.912, 19.126], [4.478, 0.709, 14.257]]}, "structure_after_r2SCAN": {"cell_angstrom": [10.5, 10.5, 30.0], "elements": "Si O O O O Si O Si O O O O O O O O Si O O O O Si Si O Si Si Si Si O O O O O O O O O Si O O O Si Si O O O Si O Si Si Si Si O O Si O O O O O O O Si Si O O Si Si O Si O O O O O O O Hf O O O O O O Hf Hf Hf Hf Hf Hf Hf O O Hf Hf Hf Hf Hf Hf Hf Hf Hf Hf O O O O O Hf O O O Hf O O Hf O O O O O O O O O O O O O Hf O O Hf O O O O O Hf O O O O O V O Ta V O O O O O Ta O O O Ta V O O O V O O O O O O Ta O O", "tags": "0000011001100101111111111000100010000001101111100111010010010100111111102211121211121211122221211111122122122111212211122212221222112222111221121111111111111111111111111111", "positions_angstrom": [[9.438, 1.567, 7.404], [3.667, 6.087, 7.563], [10.252, 8.343, 5.783], [7.912, 2.169, 7.557], [0.241, 3.894, 8.685], [1.129, 7.089, 11.31], [5.957, 2.51, 13.259], [0.986, 3.529, 7.312], [6.335, 0.138, 7.318], [5.77, 7.091, 17.245], [6.1, 9.379, 9.732], [3.45, 8.221, 9.086], [4.907, 9.695, 5.426], [1.409, 2.173, 10.739], [9.073, 8.654, 8.283], [1.505, 4.09, 12.702], [0.452, 5.026, 13.48], [6.713, 0.692, 11.501], [1.299, 5.878, 10.215], [3.316, 2.261, 12.482], [2.531, 7.862, 11.582], [6.323, 7.928, 10.404], [7.203, 1.888, 12.442], [0.646, 6.491, 12.766], [10.455, 5.14, 9.646], [6.342, 1.71, 7.673], [2.511, 9.424, 8.496], [1.383, 8.343, 5.987], [0.074, 7.945, 15.268], [2.467, 2.821, 7.434], [5.47, 8.047, 7.367], [5.261, 2.635, 6.857], [7.766, 3.132, 11.589], [9.355, 0.16, 6.623], [1.267, 4.969, 6.637], [10.402, 2.577, 6.548], [9.43, 6.233, 9.023], [3.481, 10.419, 5.838], [10.253, 1.352, 8.798], [1.706, 10.289, 9.596], [5.548, 6.758, 9.544], [2.72, 5.62, 6.317], [4.413, 2.242, 13.671], [9.678, 4.599, 10.927], [5.743, 1.518, 9.237], [5.74, 7.815, 11.93], [1.735, 2.541, 12.294], [7.583, 8.795, 6.038], [6.082, 9.27, 6.503], [5.649, 0.308, 10.354], [9.834, 9.374, 15.181], [9.253, 7.731, 9.588], [2.229, 6.995, 5.553], [10.063, 0.414, 11.23], [9.071, 9.065, 6.694], [2.196, 9.582, 5.268], [0.62, 1.772, 13.216], [1.453, 8.596, 7.593], [3.56, 4.339, 5.65], [7.912, 7.75, 10.462], [3.37, 10.364, 7.478], [10.489, 8.042, 10.616], [4.518, 7.212, 8.376], [3.714, 2.834, 6.337], [8.486, 1.353, 13.261], [9.422, 4.463, 13.417], [9.93, 0.72, 12.834], [8.552, 4.447, 12.037], [4.798, 5.3, 12.568], [0.613, 0.91, 10.089], [4.273, 10.37, 11.15], [3.457, 1.497, 5.407], [0.22, 9.788, 22.655], [3.724, 2.014, 22.863], [1.421, 6.316, 17.524], [5.652, 9.599, 16.347], [5.494, 5.668, 20.746], [7.223, 0.542, 24.244], [3.64, 6.382, 15.517], [7.219, 9.788, 22.657], [3.531, 0.748, 19.299], [3.755, 5.979, 18.953], [9.288, 5.532, 17.19], [5.471, 6.949, 24.675], [7.098, 4.302, 20.529], [3.722, 0.541, 24.242], [1.501, 10.487, 17.518], [7.202, 9.864, 20.523], [1.719, 7.056, 15.781], [1.971, 8.38, 23.14], [8.972, 3.133, 23.159], [8.97, 4.507, 24.629], [1.973, 1.692, 24.679], [5.475, 7.107, 19.334], [5.472, 8.379, 23.139], [0.047, 9.837, 20.445], [3.88, 9.799, 20.57], [9.15, 1.975, 18.766], [3.875, 2.971, 16.78], [3.699, 4.576, 20.459], [2.097, 7.256, 19.216], [7.221, 5.799, 24.254], [3.721, 5.799, 24.253], [5.512, 8.484, 21.008], [8.971, 6.948, 24.675], [5.47, 9.753, 24.606], [9.618, 2.704, 16.72], [1.969, 4.507, 24.628], [5.473, 3.131, 23.16], [3.814, 8.419, 19.108], [5.395, 3.186, 20.989], [1.971, 5.915, 20.697], [0.221, 5.798, 24.252], [5.331, 1.806, 17.367], [3.72, 4.539, 22.674], [0.222, 0.542, 24.243], [9.013, 8.68, 20.978], [8.506, 0.413, 17.664], [0.918, 8.945, 18.746], [0.22, 4.54, 22.673], [5.471, 4.507, 24.628], [7.222, 4.541, 22.673], [2.579, 8.862, 16.433], [0.222, 2.017, 22.864], [8.974, 9.752, 24.608], [1.97, 6.948, 24.673], [5.522, 0.588, 20.945], [3.722, 7.262, 22.858], [0.22, 7.262, 22.856], [8.972, 8.378, 23.14], [7.216, 2.74, 19.212], [9.012, 3.659, 21.012], [1.973, 3.131, 23.159], [8.972, 1.691, 24.681], [7.221, 7.262, 22.857], [7.224, 2.017, 22.865], [8.944, 8.093, 17.632], [8.835, 0.647, 20.366], [0.382, 4.599, 20.611], [5.474, 1.691, 24.682], [1.973, 9.754, 24.608], [10.172, 6.405, 19.596], [7.466, 5.817, 19.191], [3.717, 9.787, 22.655], [3.308, 9.308, 12.282], [8.252, 9.337, 15.566], [4.034, 9.938, 15.535], [5.229, 6.059, 16.011], [3.917, 3.212, 14.822], [7.1, 8.417, 19.024], [5.294, 4.526, 16.645], [7.474, 5.647, 12.171], [2.068, 10.22, 12.573], [5.294, 1.758, 19.27], [10.445, 3.737, 18.832], [4.056, 3.329, 18.898], [1.958, 8.855, 20.996], [0.209, 4.121, 16.899], [5.994, 6.281, 12.85], [1.893, 3.375, 17.0], [0.786, 5.17, 15.091], [6.249, 6.383, 14.591], [8.9, 6.606, 18.439], [0.181, 10.396, 16.145], [6.351, 0.11, 18.776], [3.052, 0.864, 16.459], [1.956, 3.402, 21.01], [10.018, 9.846, 13.644], [3.778, 8.793, 13.94], [7.406, 9.491, 17.313], [0.458, 0.922, 19.035], [4.485, 0.714, 14.236]]}, "run_times": ["melt and quench of 2 cells with the learned potential PET-MAD, 64 runs (172 atoms): 1,992 to 7,139 s each on 4 vCPUs (AMD EPYC, Intel Xeon).", "r²SCAN relaxation, 128 runs (172 atoms): 123 to 1,000 s each on 16 vCPUs (AMD EPYC, Intel Xeon).", "HSE06 single point, 4 runs (172 atoms): 624 to 1,039 s each on 16 vCPUs (AMD EPYC, Intel Xeon)."]}